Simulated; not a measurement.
{"formula": "Ba3OsO6", "space_group": "P-1", "property": "Bader charges", "method": {"name": "r²SCAN, with Bader's analysis of the density", "program": "our DFT code", "known_error": "In our tests on over 100 crystals, our DFT code's and VASP's mean charges of an element differed by 0.01 e in the median, and by about 0.3 e at most, in perchlorates, where our DFT code's match a calculation with all the electrons."}, "notes": ["Sites are numbered by element in the order of the structure's list, and are given only where an element's atoms differ by 0.05 e or more.", "A Bader charge is not an oxidation state: in a salt it's usually smaller, and in an alloy it also counts how the atoms share the space.", "Our own script averages the atoms' charges, and gives any maximum of the density on a bond between two like atoms of a non-metal or metalloid to those atoms.", "Electrons between the atoms, as in an electride, count as an atom's unless the density has a maximum there.", "The values leave out spin–orbit coupling.", "The remaining notes are on the crystal's structure and ground state.", "Without a U, r²SCAN can turn an insulating oxide or halide with moments into a metal.", "The magnetic orders were compared without spin–orbit coupling, which is strong on Os, and can change which is lowest.", "r²SCAN can give a metal moments that are too large, or that the real one lacks, and can choose the wrong order."], "structure": {"cell": {"a": 5.993, "b": 6.099, "c": 6.275, "alpha": 118.33, "beta": 90.52, "gamma": 119.06}, "sites": [["Ba", "1a", 0, 0, 0], ["Ba", "2i", 0.2459, 0.4902, 0.727], ["Os", "1f", 0.5, 0, 0.5], ["O", "2i", 0.2211, 0.0027, 0.3549], ["O", "2i", 0.2542, 0.5619, 0.3346], ["O", "2i", 0.3832, 0.0629, 0.7933]], "relaxed_in": "r²SCAN", "starting_structure": "a calculated one, made by putting other elements into a structure from the Materials Project or the Crystallography Open Database and relaxing it with the learned potential PET-OMat"}, "values": {"mean_charges_e": {"Ba": 1.57, "Os": 2.56, "O": -1.21}, "charges_of_unlike_sites_e": {"O1": -1.2, "O2": -1.25, "O3": -1.19}, "mean_basin_volumes_Å3": {"Ba": 23.8, "Os": 10.0, "O": 14.4}}, "ground_state": {"method": "r²SCAN", "program": "our DFT code", "energy_above_hull_meV_per_atom": 26, "magnetic_order": "antiferromagnetic"}, "notes_on_the_results": {"notes": ["The remaining notes are on the crystal's structure and ground state.", "The crystal's relaxation began in space group C2/m with 10 atoms in the primitive cell, and didn't keep that symmetry.", "Spin–orbit coupling takes the ground state's density of states at the Fermi level from 0.25 to 0.04 per eV per atom."]}, "run_times": {"this_property": ["Our DFT code, r²SCAN single point with Bader charges (20 atoms, 256 k-points, spin-polarised): 2.4 min on 16 vCPUs (Intel Xeon)."]}}